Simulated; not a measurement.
{"formula": "SiAs", "space_group": "C2/m", "property": "point defect", "of": {"defect": "Si vacancy", "site": ["Si", "4i", 0.368, 0, 0.5853]}, "method": {"name": "r²SCAN+rVV10 supercell at one k-point, searched from several starting structures in PBEsol, corrected for its size, and set against HSE06's band edges", "program": "VASP 6.6.1, with our DFT code for the band edges and the permittivity, and pydefect 0.10.1 for the correction", "known_error": "This sort of defect wasn't checked systematically, but donors' levels deeper than 0.1 eV were 0.4 eV from measured ones on average, and anion vacancies' 0.6 eV; formation energies were 0.5 eV off for Schottky and Frenkel pairs, nearly all in halides, and a like calculation of neutral oxygen vacancies was 0.8 eV off."}, "notes": ["Charges from +2 to −4 were calculated, in a supercell of 48 atoms whose images lie 9.8 Å apart. There, at one mean-value k-point, away from Γ, VASP relaxed 27 defect structures with PBEsol, and then, with r²SCAN+rVV10, the best at each charge that the defect held. A relaxation stops, often at its first step in the second functional, once it is predicted to gain under 4 meV more in the first or 8 meV in the second, and that gain is counted. One that runs out of steps may have up to 50 meV left. The size correction (after Kumagai and Oba) uses a static permittivity of 7.7 to 11.7 by axis. Of three sites it is on the one that is lowest at a charge of 0, by 0.22 and 1.03 eV in PBEsol. Its other charges were started only there, and on another site its levels may differ.", "Two or more of the vacancy's holes can bond the anions around it in many ways, and the search began from few of those. In our tests on cations' vacancies a wider one lowered some states by over 1 eV, and changed the stable charges of 25 of 38, mostly by adding a positive one low in the gap. So at the charges that hold that many holes the energy may be too high, and a stable charge or a level may be missing or wrong.", "The remaining notes are on the crystal's structure and ground state.", "The gap in r²SCAN+rVV10 is typically 20 to 30% too narrow, by our tests."], "caution": "Some of these results are doubtful; see the notes after them.", "values": {"host_band_gap_eV": 1.52, "stable_charges": [0, -1, -2], "further_charges_may_be_stable": true, "transition_levels": [{"charges": "0/-1", "above_valence_band_eV": 0.61, "below_conduction_band_eV": 0.91}, {"charges": "-1/-2", "above_valence_band_eV": 0.79, "below_conduction_band_eV": 0.73}], "formation_energy_with_fermi_level_at_valence_band_top_eV": {"+2": 2.82, "+1": 2.6, "0": 2.26, "-1": 2.87, "-2": 3.66, "-3": 5.72}, "formation_energy_with_fermi_level_in_mid_gap_eV": 2.11, "growth_for_these_energies": {"favours_the_defect": "most", "chemical_potentials_from_elements_at_0_K_eV": {"Si": -0.14}, "in_equilibrium_with": ["solid SiAs₂ from the Materials Project"]}, "opposite_growth": {"chemical_potentials_from_elements_at_0_K_eV": {"Si": 0.0}, "in_equilibrium_with": ["elemental Si"], "adds_to_formation_energy_eV": 0.14}, "unpaired_electrons": {"0": 0, "-1": 1, "-2": 0}, "capture_of_a_carrier": {"charge_before": -2, "captures": "hole", "zero_phonon_line_eV": 0.79, "relaxation_energy_eV": 0.31, "mean_phonon_energy_meV": 13, "huang_rhys_factor": 22.7, "classical_barrier_to_nonradiative_capture_eV": 0.19, "emission_peak_if_radiative_eV": 0.49, "emission_width_at_300_K_eV": 0.3}}, "structure": {"cell": {"a": 16.235, "b": 3.67, "c": 9.63, "beta": 107.04}, "sites": [["Si", "4i", 0.0665, 0, 0.0901], ["Si", "4i", 0.2629, 0, 0.7063], ["Si", "4i", 0.368, 0, 0.5853], ["As", "4i", 0.0383, 0, 0.322], ["As", "4i", 0.3342, 0, 0.3282], ["As", "4i", 0.3496, 0, 0.9524]], "relaxed_in": "r²SCAN+rVV10", "starting_structure": "a calculated one from the Open Quantum Materials Database"}, "ground_state": {"method": "r²SCAN+rVV10", "program": "our DFT code", "energy_above_hull_meV_per_atom": 0, "magnetic_order": "none"}, "notes_on_the_results": {"notes": ["Aligned by the mean electrostatic potential, HSE06's valence-band top lies 0.18 eV below r²SCAN+rVV10's, and its conduction-band bottom 0.20 eV above r²SCAN+rVV10's, whose gap is 1.15 eV with the supercell's settings. Unless it is said below, a deep level stays put while those edges move, so its depth changes by that edge's shift.", "No positive state was found to be stable in the gap (though the crossing (+1/0) lies only 0.34 eV inside the valence band).", "At a charge of 0, one As atom nearby moves 2.2 Å, into the empty site, and then has 1 Si at 2.40 Å and 2 As at 2.45 to 2.48 Å. At a charge of −1, with one unpaired electron and 55% of the atoms' spin on one As, its nearest Si (at first 2.33 Å away) moves about 0.75 Å inwards, and its 3 nearest As (at first 2.38 Å away) move by up to 0.1 Å outwards and 0.7 Å inwards. At a charge of −2, one Si atom nearby moves 1.1 Å, to lie between two empty sites, and then has 6 As at 2.54 to 2.70 Å.", "At a charge of +2 it or the atoms near it can rearrange, but the best such structure that was found misses being stable by 0.56 eV where it comes nearest: one As atom nearby moves 2.1 Å, into the empty site, and then has 1 Si at 2.38 Å and 2 As at 2.49 to 2.54 Å.", "At a charge of −2 the defect can capture a hole from the valence-band top, which frees 0.79 eV. The atoms then move, by 6.5 amu^½ Å in mass-weighted distance, and give 0.31 eV to phonons, so the emission peaks at 0.49 eV. By the forces that set off that motion, the phonons' mean energy is 13 meV, and so the Huang–Rhys factor is 23. That makes the band 0.15 eV wide at half its height in the cold, and 0.30 eV at 300 K. The two states' parabolas cross 0.19 eV up, which is the classical barrier to capture without light. Any error in HSE06's gap passes into these energies. Stiff modes rule the phonons' mean energy, so the Huang–Rhys factor is a lower bound. In our tests in GaN, this method's emission peaks were 0.15 to 0.9 eV too low.", "These numbers aren't settled, and are only for information. With the Fermi level at the valence-band top, the formation energy came out at 8.09 eV at a charge of −4.", "The size correction reaches 2.2 eV, so the energy at a charge of −3 is less sure. The charge −1 is stable by only 0.09 eV, which is within this method's error, so it may not be stable at all. At a charge of 0 it has in effect become As on Si's site beside a vacancy of As. No barrier to that change was calculated, so a plain vacancy may persist, with other levels. Only the nearest neighbours are listed, so longer bonds may be left out."]}, "run_times": {"this_property": ["Our DFT code, r²SCAN single point, 2 runs (12 atoms): 6 s (36 k-points) and 26 s (144 k-points) on 4 vCPUs (Intel Xeon).", "Our DFT code, r²SCAN single point with band energies, 5 runs (12 atoms): from 7 s (36 k-points, bands at 15 k-points) to 22 s (36 k-points, bands at 90 k-points) on 4 vCPUs, summing to 61 s.", "Our DFT code, HSE06 single point with band energies (12 atoms, 60 k-points, bands at 4 k-points): 1.9 min on 16 vCPUs (AMD EPYC).", "Our DFT code, r²SCAN DFPT Γ-point phonons, permittivity and Born charges with their ground state (12 atoms, 96 k-points, further k-points of its own for the field's response): 77 s on 16 vCPUs (AMD EPYC).", "pydefect, finite-size charge corrections, 28 runs: 2 to 3 s each on 4 vCPUs (AMD EPYC), summing to 67 s.", "Its runs, timed or not, include those on the perfect crystal, and any on an element, but not those behind its hull of competing phases."]}}